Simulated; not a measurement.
{"defect": "interstitial O", "place": "0.8 Å into the amorphous SiO₂ from interface 1, the Ga face, (0001), of GaN under SiO₂", "stack": "SiO₂ on the polar faces of GaN", "series": ["interstitial O in a stack of SiO₂ on the polar faces of GaN, by its depth at interface 1, the Ga face, (0001), of GaN under SiO₂"], "model": "The clean cell has 266 atoms and is 11.5 × 11.5 Å in the plane. It repeats 12 Å of GaN and 13 Å of amorphous SiO₂, with no vacuum. In the plane the GaN has r²SCAN's lattice constant (a = 3.184 Å). The film is one small, fully bonded network of about 2.3 g/cm³, which stands in for the glass. Interface 1 has 12 Ga–O bonds to the film. Interface 2 has seven N–Si and four N–Ga bonds to the film, with four Ga atoms in the film beside it. Both faces' bonding was chosen by counting electrons, to fill every bond and to offset the crystal's polarisation. The cell has one threefold Ga atom and three threefold O atoms. The cell is one of 48 networks that were annealed by switching bonds under a model of springs, with six H atoms on chosen sorts of site. The learned potential PET-MAD relaxed the lowest, and r²SCAN chose among eight for a low energy, a clean gap, a small field in the channel and a usual density. The cell was aged until 47 anneals and pushes with PET-MAD proposed nothing that r²SCAN put 0.01 eV lower. r²SCAN then relaxed its atoms and its period. A real interface has many local structures, and this is only one.", "method": "Plane-wave PAW DFT in our DFT code, with waves that fade out about a cutoff of 510 eV and end at 561, the one k-point (¼, ¼, ¼) and 0.01 eV of Gaussian smearing. The meta-GGA r²SCAN and the screened hybrid HSE06 each relaxed all the atoms, at a fixed lattice. The learned potential PET-MAD, which knows no charge, relaxed 127 starts near this site and proposed 32 forms. Rough neutral single points, and then the relaxed states' orbitals, suggested which charges could be stable with the Fermi level between about -1.0 and 4.8 eV on HSE06's scale below. No charge past ±4 was tried, nor past ±2 in a cell that differs from the clean one only by an O atom or an added H. r²SCAN relaxed the likeliest forms, and some that were built by rule, with the charge +2, +1, 0, −1 or −2. In each charge that it held, it also relaxed any new form among the lowest two that another learned potential found from those forms and 32 or more distortions. That search had two rounds, whose starts and forms are counted together, repeats included. The second had more and other distortions, and handed up to twice as many forms to r²SCAN. HSE06 relaxed the lowest of them and further starts, with the charge +2, +1, 0, −1 or −2. Each charge's lowest state was then solved again, in every functional, with a free spin and a search for lower electronic states. A charge counts only if it stays at the defect. Its periodic images are removed by this study's own solution of Komsa and Pasquarello's model, with a Gaussian charge and a fitted dipole between layers of calculated permittivity, lined up at the far atoms. As a check, HSE06 relaxed each state again in a cell of twice the area, without that search. A layer's band edges are calculated apart, in the same functional on a k-mesh, and lined up by the potential at its inner atoms. They are the bulk material's, and lack a thin layer's confinement, though a monolayer's are those of the lone sheet. A crystal's have r²SCAN's shift from spin–orbit coupling, which nothing else has, and a glass's lie in the tails of its bands. No energy has vibrations or temperature.", "known_errors": "Against 10 measured levels of dangling bonds at Si and SiC under SiO₂, HSE06 was 0.58 eV off on average (28% of the gap). That failed our check, as it did no better between like cases than predicting no change. On Si its +1/0 levels were on average 0.31 eV too low (28%), and its 0/−1 levels 0.13 eV too high (12%). On SiC those of a C adatom over a second-layer C, which may not be the measured centre, were 2.01 eV too high (62%). On the hollow site, which was tried afterwards, its +1/0 level was 0.43 eV too low (13%), and its 0/−1 level 0.92 eV too high (28%). Against 46 measured levels of main-group defects in bulk crystals, placed in the middle of such stacks' channels, HSE06 gave a value for 43, and was 0.13 eV off on average (7% of the gap). That missed our marks, but beat predicting no change between like cases. Against 24 measured levels of transition metals placed likewise, HSE06 was 0.18 eV off on average (13% of the gap). That passed our check. Against 9 measured levels in insulators, which are less surely assigned, HSE06 gave a value for 7, and was 0.54 eV off on average (8% of the insulator's calculated gap), mostly too low. That missed our marks, but beat predicting no change between like cases. Against 36 measured valence offsets at insulators, HSE06 was 0.73 eV off on average (36% of their size), mostly too low. That missed our marks, but beat predicting no change between like cases. HSE06's isotropic hyperfine couplings were a median of 22% from 9 measured ones. That missed our marks, but beat predicting no change between like cases. This stack's HSE06 barrier for holes from GaN into amorphous SiO₂, at its (0001) face, is 1.16 eV (53%) under the median of 4 laboratories' measurements, which span 1.4 eV. This stack's HSE06 barrier for holes from GaN into amorphous SiO₂, at its (000-1) face, is 1.60 eV (60%) under the median of 2 laboratories' measurements, which span 1.1 eV. This stack's HSE06 barrier for electrons from GaN into amorphous SiO₂, at its (0001) face, is 0.31 eV (11%) over one laboratory's measurement. This stack's HSE06 barrier for electrons from GaN into amorphous SiO₂, at its (000-1) face, is 1.10 eV (52%) over one laboratory's measurement. A 4×4 k-mesh moved r²SCAN's formation energies of seven defects by up to 0.03 eV (about 1%) in a stack on Si that is 12 Å wide, and a Si vacancy's by 0.18 eV (about 5%) in one of 11 Å. The search for forms had one round unless the method says two, and it can miss a lower one, above all in a glass. After one round, a harder search put some charge over 0.1 eV lower in r²SCAN in 18 of 70 random defects, by 0.55 eV on average (19% of those formation energies) and up to 1.3. After two, a third round did so in 8 of 50 others, by 0.47 eV on average (23% of those formation energies) and up to 1.0. A state with fewer than two unpaired electrons had our DFT code's light search for lower electronic states, and its standard one lowered none of 180 such states. In 139 defects, VASP's r²SCAN levels on the same structures differed by 0.02 eV on average (0.8% of the first layer's HSE06 gap).", "notes": ["In HSE06's charge +1, 0, −1 and −2 the added atom has pushed one of the stack's own over 2 Å away. The place given is the added atom's, and the trap may lie several Å from it.", "The defect may have further levels in its own layer's wider gap, since a charge whose orbital lies in the bands of GaN can't be kept on it here."], "conventions": "Edges, levels and orbitals count from each functional's own valence edge of GaN, where that layer comes nearest to the defect. A formation energy has the Fermi level there, and exchanges atoms with O₂ molecules. Atoms keep their numbers in the clean stack. The near atoms' places count from the defect's centre, with z across the layers. Each is at its periodic image nearest that, so a bond may cross the cell's edge. An IAO charge is an atom's charge in our DFT code's intrinsic atomic orbitals. A distortion includes any shift of whole layers against each other, which so small a cell can exaggerate.", "band_edges_eV": {"HSE06": {"GaN": {"valence": 0.0, "conduction": 3.21}, "amorphous SiO₂": {"valence": -1.04, "conduction": 6.43}}, "HISS": {"GaN": {"valence": 0.0, "conduction": 4.06}, "amorphous SiO₂": {"valence": -1.33, "conduction": 7.21}}, "TASK": {"GaN": {"valence": 0.0, "conduction": 3.11}, "amorphous SiO₂": {"valence": -0.92, "conduction": 7.58}}, "r²SCAN": {"GaN": {"valence": 0.0, "conduction": 2.36}, "amorphous SiO₂": {"valence": -0.76, "conduction": 5.6}}, "G₀W₀ from HSE06, in the bulk crystal, on HSE06's scale, with no like correction to the defect's levels": {"known_error": "G₀W₀'s edges aren't shown to be better than the hybrids'. It has no vertex terms or vibrations, its gap of Si is 1.41 eV, or 26% over the 1.12 measured at room temperature, and a start from r²SCAN made seven crystals' gaps 6 to 15% narrower.", "GaN": {"valence": -0.8, "conduction": 3.11}}}, "lowest held charges as the Fermi level rises through the gap of GaN": {"HSE06": ["+1", "0", "−2"], "HISS": ["+1", "0", "−2"], "TASK": ["0", "−1", "−2"], "r²SCAN": ["0", "−2"]}, "charge_transition_levels": [{"charges": "+1/0", "eV": {"HSE06": 0.44, "HISS": 0.79, "TASK": -0.15, "r²SCAN": -0.07}, "against GaN": {"in the gap": ["HSE06", "HISS"], "under the valence edge": ["TASK", "r²SCAN"]}, "in_HSE06": {"both_charges_can_be_the_lowest": true, "mass_weighted_distortion_angstrom_root_u": 2.5, "from the edges of GaN, eV": {"over_valence": 0.44, "under_conduction": 2.77}, "from the edges of amorphous SiO₂, eV": {"over_valence": 1.48, "under_conduction": 5.99}, "at the fixed atoms of charge +1": {"vertical_level_eV": 1.7, "relaxation_energy_eV": 1.26}, "eV in a cell of twice the area": 0.45}}, {"charges": "0/−1", "eV": {"HSE06": 2.19, "HISS": 2.75, "TASK": 1.13, "r²SCAN": 1.4}, "against GaN": {"in the gap": ["HSE06", "HISS", "TASK", "r²SCAN"]}, "in_HSE06": {"both_charges_can_be_the_lowest": false, "mass_weighted_distortion_angstrom_root_u": 11.0, "note": "The two charges differ in their bonds, so the distortion and any relaxation energy include that rebonding, which may have a barrier.", "from the edges of GaN, eV": {"over_valence": 2.19, "under_conduction": 1.02}, "from the edges of amorphous SiO₂, eV": {"over_valence": 3.23, "under_conduction": 4.24}, "eV in a cell of twice the area": 2.2}}, {"charges": "0/−2", "eV": {"HSE06": 2.06, "HISS": 2.59, "TASK": 1.28, "r²SCAN": 1.36}, "against GaN": {"in the gap": ["HSE06", "HISS", "TASK", "r²SCAN"]}, "in_HSE06": {"both_charges_can_be_the_lowest": true, "mass_weighted_distortion_angstrom_root_u": 11.4, "note": "The two charges differ in their bonds, so the distortion and any relaxation energy include that rebonding, which may have a barrier.", "from the edges of GaN, eV": {"over_valence": 2.06, "under_conduction": 1.15}, "from the edges of amorphous SiO₂, eV": {"over_valence": 3.1, "under_conduction": 4.38}, "eV in a cell of twice the area": 2.08}}, {"charges": "−1/−2", "eV": {"HSE06": 1.92, "HISS": 2.43, "TASK": 1.42, "r²SCAN": 1.32}, "against GaN": {"in the gap": ["HSE06", "HISS", "TASK", "r²SCAN"]}, "in_HSE06": {"both_charges_can_be_the_lowest": false, "mass_weighted_distortion_angstrom_root_u": 14.6, "note": "The two charges differ in their bonds, so the distortion and any relaxation energy include that rebonding, which may have a barrier.", "from the edges of GaN, eV": {"over_valence": 1.92, "under_conduction": 1.29}, "from the edges of amorphous SiO₂, eV": {"over_valence": 2.96, "under_conduction": 4.51}, "at the fixed atoms of charge −1": {"vertical_level_eV": 3.42, "relaxation_energy_eV": 1.5}, "at the fixed atoms of charge −2": {"vertical_level_eV": 0.75, "relaxation_energy_eV": 1.18}, "eV in a cell of twice the area": 1.96}}], "U = E(q+1) + E(q−1) − 2E(q), in eV, by q": {"0": {"HSE06": 1.75, "HISS": 1.95, "TASK": 1.28, "r²SCAN": 1.47}, "−1": {"HSE06": -0.27, "HISS": -0.31, "TASK": 0.29, "r²SCAN": -0.07}}, "charge_states": [{"charge": "+1", "formation_energy_eV": {"HSE06": -0.38, "HISS": -0.93, "r²SCAN": 0.0}, "in_HSE06": {"net_spin_moment_mu_B": 1, "atoms": [{"atom": "O267", "bonds_angstrom": {"Si185": 1.688, "Ga136": 1.924, "Ga150": 2.025}, "bond_angles_degrees": [84.2, 110.7, 122.5], "iao_charge": -0.8}, {"atom": "N122", "bonds_angstrom": {"O153": 1.334, "Ga148": 1.942, "Ga107": 2.168, "Ga138": 2.229}, "bond_angles_degrees": [94.3, 97.9, 102.6, 108.8, 118.2, 135.9], "iao_charge": -0.31, "iao_charge_in_the_clean_stack": -0.83}, {"atom": "O153", "bonds_angstrom": {"N122": 1.334, "Ga136": 1.862}, "bond_angles_degrees": [117.7], "iao_charge": -0.31, "iao_charge_in_the_clean_stack": -0.81}, {"atom": "Ga136", "bonds_angstrom": {"O153": 1.862, "N121": 1.893, "N129": 1.896, "O267": 1.924}, "bond_angles_degrees": [85.8, 101.4, 110.3, 116.3, 118.0, 122.5], "iao_charge": 1.03, "iao_charge_in_the_clean_stack": 0.96}, {"atom": "Ga150", "bonds_angstrom": {"N134": 1.901, "N135": 1.93, "N129": 1.94, "O267": 2.025}, "bond_angles_degrees": [82.0, 95.7, 107.5, 113.5, 113.7, 140.5], "iao_charge": 0.95, "iao_charge_in_the_clean_stack": 0.95}, {"atom": "Si185", "bonds_angstrom": {"O238": 1.602, "O228": 1.609, "O243": 1.615, "O267": 1.688}, "bond_angles_degrees": [103.6, 106.4, 108.7, 109.4, 112.7, 115.4], "iao_charge": 1.8, "iao_charge_in_the_clean_stack": 1.78}], "new_bonds_angstrom": {"N122–O153": 1.33, "Ga136–O267": 1.92, "Ga150–O267": 2.03, "Si185–O267": 1.69}, "broken_bonds_angstrom": {"N122–Ga136": 2.75, "Ga150–O153": 4.24, "O153–Si185": 3.72}, "largest_move_of_a_host_atom_angstrom": {"within 5 Å": 2.96, "beyond": 0.29}, "hirshfeld_spins": {"N122": 0.43, "O153": 0.35}, "hyperfine_couplings_MHz": [{"atom": "O153", "isotope": "O-17", "isotropic": -40.8, "principal_values": [-171.8, 23.3, 26.0]}, {"atom": "N122", "isotope": "N-14", "isotropic": 21.1, "principal_values": [-5.9, -3.8, 73.0]}, {"atom": "Ga148", "isotope": "Ga-69", "isotropic": -60.1, "principal_values": [-67.7, -64.0, -48.6]}, {"atom": "Ga138", "isotope": "Ga-69", "isotropic": -34.6, "principal_values": [-52.3, -50.4, -1.0]}], "localised_orbitals": [{"eV": 1.28, "spin": "down", "filling": 0.0, "share_on_the_near_atoms": 0.36, "largest_shares": {"N122": 0.38, "O153": 0.32, "Ga138": 0.06}}], "included_correction_for_periodic_images_eV": 0.09, "near_atoms_angstrom": {"O267": [0.0, -0.01, 0.01], "Si185": [-1.09, 0.74, 1.05], "Ga136": [1.02, 0.97, -1.31], "Ga150": [-0.96, -0.77, -1.6], "N129": [-0.59, 0.99, -2.32], "O243": [-2.0, -0.48, 1.59], "O238": [-1.92, 1.79, 0.17], "O228": [-0.26, 1.54, 2.18], "N135": [0.39, -2.08, -2.03], "Ga142": [2.22, -1.67, -1.35], "O154": [2.51, -1.91, 0.41], "O153": [1.27, 2.78, -0.97], "N121": [2.62, 0.19, -1.95], "Ga145": [-1.86, 2.27, -1.57], "N134": [-2.71, -1.26, -2.17], "Si204": [-3.38, -1.27, 1.16], "O241": [-2.98, -2.65, 0.41], "N122": [1.51, 3.57, -2.02], "Ga148": [0.18, 4.93, -1.64], "Ga138": [3.62, 3.98, -1.43], "Ga107": [1.66, 3.32, -4.17]}}, "change of HSE06's formation energy in a cell of twice the area, eV": -0.05, "higher_forms_without_the_electronic_search": {"r²SCAN": [{"eV_higher": 1.5, "net_spin_moment_mu_B": 1, "new_bonds_angstrom": {"O153–O267": 1.33, "Si185–O267": 1.77}, "broken_bonds_angstrom": {"Ga136–O153": 3.11, "O153–Si185": 2.59}}]}}, {"charge": "0", "formation_energy_eV": {"HSE06": 0.06, "HISS": -0.14, "r²SCAN": -0.07}, "in_HSE06": {"net_spin_moment_mu_B": 0, "atoms": [{"atom": "O267", "bonds_angstrom": {"Si185": 1.679, "Ga136": 1.959, "Ga150": 2.01}, "bond_angles_degrees": [85.7, 111.2, 119.9], "iao_charge": -0.8}, {"atom": "N122", "bonds_angstrom": {"O153": 1.486, "Ga148": 1.914, "Ga138": 1.95, "Ga107": 2.029}, "bond_angles_degrees": [86.0, 98.6, 107.0, 110.1, 120.6, 134.6], "iao_charge": -0.51, "iao_charge_in_the_clean_stack": -0.83}, {"atom": "Ga136", "bonds_angstrom": {"O153": 1.808, "N129": 1.909, "N121": 1.921, "O267": 1.959}, "bond_angles_degrees": [84.4, 105.6, 113.5, 114.5, 116.5, 118.8], "iao_charge": 1.03, "iao_charge_in_the_clean_stack": 0.96}, {"atom": "Ga150", "bonds_angstrom": {"N134": 1.913, "N129": 1.928, "N135": 1.931, "O267": 2.01}, "bond_angles_degrees": [82.5, 96.9, 106.6, 113.1, 115.0, 139.6], "iao_charge": 0.94, "iao_charge_in_the_clean_stack": 0.95}, {"atom": "O153", "bonds_angstrom": {"N122": 1.486, "Ga136": 1.808}, "bond_angles_degrees": [111.6], "iao_charge": -0.51, "iao_charge_in_the_clean_stack": -0.81}, {"atom": "Si185", "bonds_angstrom": {"O238": 1.601, "O228": 1.613, "O243": 1.619, "O267": 1.679}, "bond_angles_degrees": [104.2, 106.8, 108.8, 109.7, 112.5, 114.4], "iao_charge": 1.79, "iao_charge_in_the_clean_stack": 1.78}], "new_bonds_angstrom": {"N122–O153": 1.49, "Ga136–O267": 1.96, "Ga150–O267": 2.01, "Si185–O267": 1.68}, "broken_bonds_angstrom": {"N122–Ga136": 2.73, "Ga150–O153": 4.25, "O153–Si185": 3.66}, "largest_move_of_a_host_atom_angstrom": {"within 5 Å": 2.96, "beyond": 0.26}, "included_correction_for_periodic_images_eV": 0.0, "near_atoms_angstrom": {"O267": [0.0, 0.0, 0.0], "Si185": [-1.09, 0.74, 1.04], "Ga136": [1.0, 1.08, -1.29], "Ga150": [-0.94, -0.77, -1.6], "N129": [-0.6, 0.98, -2.33], "O243": [-2.0, -0.48, 1.6], "O238": [-1.93, 1.78, 0.17], "O228": [-0.26, 1.52, 2.18], "N135": [0.39, -2.11, -2.03], "Ga142": [2.2, -1.64, -1.35], "O154": [2.51, -1.9, 0.41], "O153": [1.21, 2.83, -0.89], "N121": [2.59, 0.22, -1.95], "Ga145": [-1.85, 2.27, -1.57], "N134": [-2.7, -1.26, -2.16], "Si204": [-3.37, -1.28, 1.16], "O241": [-2.97, -2.66, 0.42], "N122": [1.68, 3.61, -2.07], "Ga148": [0.26, 4.83, -1.65], "Ga138": [3.5, 3.97, -1.48], "Ga107": [1.64, 3.32, -4.07]}}, "change of HSE06's formation energy in a cell of twice the area, eV": -0.04, "higher_forms_without_the_electronic_search": {"HSE06": [{"eV_higher": 0.13, "net_spin_moment_mu_B": 0, "new_bonds_angstrom": {"N121–O153": 1.5, "Ga136–O267": 2.09, "Ga137–O153": 1.82, "Ga150–O267": 2.01, "Si185–O267": 1.67}, "broken_bonds_angstrom": {"N121–Ga137": 2.71, "Ga150–O153": 4.14, "O153–Si185": 4.4}}], "r²SCAN": [{"eV_higher": 0.12, "net_spin_moment_mu_B": 0, "new_bonds_angstrom": {"N121–O153": 1.53, "Ga136–O267": 2.09, "Ga137–O153": 1.83, "Ga150–O267": 2.01, "Si185–O267": 1.67}, "broken_bonds_angstrom": {"N121–Ga137": 2.7, "Ga150–O153": 4.13, "O153–Si185": 4.37}}, {"eV_higher": 0.66, "net_spin_moment_mu_B": 0, "new_bonds_angstrom": {"Ga150–O267": 2.12, "O153–O267": 1.49, "Si185–O267": 1.72}, "broken_bonds_angstrom": {"Ga150–O153": 3.08, "O153–Si185": 2.43}}, {"eV_higher": 1.17, "net_spin_moment_mu_B": 0, "new_bonds_angstrom": {"Ga136–O267": 2.12, "Ga142–O153": 2.25, "O153–O267": 1.47, "Si185–O267": 1.76}, "broken_bonds_angstrom": {"Ga136–O153": 2.68, "O153–Si185": 2.56}}, {"eV_higher": 1.65, "net_spin_moment_mu_B": 0, "new_bonds_angstrom": {"Ga144–O261": 2.06, "Si189–O267": 1.66, "O228–O267": 1.48}, "broken_bonds_angstrom": {"Ga136–O153": 3.3, "Si189–O228": 2.54}}, {"eV_higher": 1.74, "net_spin_moment_mu_B": 0, "new_bonds_angstrom": {"O153–O267": 1.45, "Si185–O267": 1.68}, "broken_bonds_angstrom": {"O153–Si185": 2.49}}, {"eV_higher": 2.04, "net_spin_moment_mu_B": 0, "new_bonds_angstrom": {"Si178–O267": 1.7, "O263–O267": 1.46}, "broken_bonds_angstrom": {"Si178–O263": 2.48}}]}}, {"charge": "−1", "formation_energy_eV": {"HSE06": 2.25, "HISS": 2.6, "r²SCAN": 1.33}, "in_HSE06": {"net_spin_moment_mu_B": 1, "atoms": [{"atom": "O267", "bonds_angstrom": {"Si185": 1.624, "Ga150": 1.843}, "bond_angles_degrees": [116.9], "iao_charge": -0.86}, {"atom": "O228", "bonds_angstrom": {"Ga136": 1.928, "Ga137": 1.944}, "bond_angles_degrees": [102.8], "iao_charge": -0.5, "iao_charge_in_the_clean_stack": -0.91}, {"atom": "Ga136", "bonds_angstrom": {"O228": 1.928, "N129": 1.945, "N122": 1.963, "N121": 1.968}, "bond_angles_degrees": [71.3, 100.0, 104.9, 107.7, 118.7, 151.3], "iao_charge": 0.97, "iao_charge_in_the_clean_stack": 0.96}, {"atom": "O153", "bonds_angstrom": {"Si185": 1.616, "Ga145": 1.811}, "bond_angles_degrees": [132.9], "iao_charge": -0.88, "iao_charge_in_the_clean_stack": -0.81}, {"atom": "Ga145", "bonds_angstrom": {"O153": 1.811, "N130": 1.955, "N129": 1.959, "N127": 1.962}, "bond_angles_degrees": [101.8, 102.3, 106.9, 107.4, 114.0, 124.6], "iao_charge": 0.95, "iao_charge_in_the_clean_stack": 0.95}, {"atom": "O238", "bonds_angstrom": {"Si189": 1.618, "Si185": 1.632}, "bond_angles_degrees": [140.7], "iao_charge": -0.91, "iao_charge_in_the_clean_stack": -0.88}, {"atom": "Ga150", "bonds_angstrom": {"O267": 1.843, "N129": 1.959, "N135": 1.96, "N134": 1.973}, "bond_angles_degrees": [90.2, 102.0, 107.0, 108.0, 116.3, 133.2], "iao_charge": 0.94, "iao_charge_in_the_clean_stack": 0.95}, {"atom": "Si185", "bonds_angstrom": {"O153": 1.616, "O267": 1.624, "O243": 1.629, "O238": 1.632}, "bond_angles_degrees": [105.0, 107.0, 110.1, 111.2, 111.4, 112.2], "iao_charge": 1.78, "iao_charge_in_the_clean_stack": 1.78}], "new_bonds_angstrom": {"Ga136–O228": 1.93, "Ga137–O228": 1.94, "Ga145–O153": 1.81, "Ga150–O267": 1.84, "Si185–O267": 1.62, "Si189–O238": 1.62}, "broken_bonds_angstrom": {"Ga136–O153": 3.71, "Ga145–O238": 4.13, "Ga150–O153": 3.21, "Si185–O228": 4.15, "Si189–O228": 4.32}, "largest_move_of_a_host_atom_angstrom": {"within 5 Å": 3.88, "beyond": 0.22}, "hirshfeld_spins": {"O228": 0.68, "N121": 0.23}, "hyperfine_couplings_MHz": [{"atom": "O228", "isotope": "O-17", "isotropic": -29.4, "principal_values": [-257.8, 81.9, 87.6]}, {"atom": "Ga136", "isotope": "Ga-69", "isotropic": -204.0, "principal_values": [-211.3, -205.5, -195.3]}, {"atom": "Ga106", "isotope": "Ga-69", "isotropic": 78.2, "principal_values": [63.3, 63.7, 107.7]}, {"atom": "N121", "isotope": "N-14", "isotropic": 41.6, "principal_values": [27.9, 28.1, 68.7]}], "localised_orbitals": [{"eV": 3.12, "spin": "down", "filling": 0.0, "share_on_the_near_atoms": 0.84, "largest_shares": {"O228": 0.6, "N121": 0.21}}], "included_correction_for_periodic_images_eV": 0.13, "near_atoms_angstrom": {"O267": [-0.17, -0.23, 0.12], "Si185": [-1.14, 0.65, 1.08], "Ga150": [-0.86, -0.74, -1.52], "N129": [-0.48, 1.05, -2.24], "Ga136": [1.3, 1.5, -1.57], "O153": [-1.95, 1.74, 0.21], "O238": [-0.29, 1.46, 2.2], "O243": [-2.16, -0.44, 1.75], "N135": [0.38, -2.17, -2.04], "O228": [2.72, 1.31, -0.28], "Ga142": [2.16, -1.62, -1.39], "O154": [2.54, -1.95, 0.35], "Ga145": [-1.87, 2.23, -1.53], "N121": [2.54, 0.11, -2.2], "N134": [-2.66, -1.23, -2.13], "Si204": [-3.43, -1.3, 1.2], "Si189": [0.04, 2.98, 2.67], "O241": [-2.98, -2.67, 0.45], "N122": [1.59, 3.35, -2.14], "Ga137": [4.26, 0.94, -1.4], "N127": [-3.68, 1.8, -2.16], "N130": [-1.46, 4.04, -2.16]}}, "change of HSE06's formation energy in a cell of twice the area, eV": -0.03, "higher_forms_without_the_electronic_search": {"HSE06": [{"eV_higher": 0.04, "net_spin_moment_mu_B": 1, "new_bonds_angstrom": {"Ga148–O153": 2.0, "Ga150–O267": 1.85, "Si185–O267": 1.63}, "broken_bonds_angstrom": {"Ga150–O153": 4.17, "O153–Si185": 3.29}}], "r²SCAN": [{"eV_higher": 0.97, "net_spin_moment_mu_B": 1, "new_bonds_angstrom": {"Ga136–O228": 1.81, "Ga136–O267": 2.04, "Ga137–O228": 1.85, "Ga145–O153": 1.81, "Ga150–O267": 2.02, "Si185–O267": 1.68, "Si189–O238": 1.63}, "broken_bonds_angstrom": {"N129–Ga136": 2.73, "Ga136–O153": 3.69, "Ga145–O238": 4.21, "Ga150–O153": 3.38, "Si185–O228": 4.17, "Si189–O228": 4.28}}]}}, {"charge": "−2", "formation_energy_eV": {"HSE06": 4.17, "HISS": 5.04, "r²SCAN": 2.65}, "in_HSE06": {"net_spin_moment_mu_B": 0, "atoms": [{"atom": "O267", "bonds_angstrom": {"Si185": 1.619, "Ga150": 1.84}, "bond_angles_degrees": [116.0], "iao_charge": -0.87}, {"atom": "Ga150", "bonds_angstrom": {"O267": 1.84, "N129": 1.924, "N135": 1.965, "N134": 1.969}, "bond_angles_degrees": [95.8, 102.2, 105.8, 108.8, 115.8, 128.6], "iao_charge": 0.93, "iao_charge_in_the_clean_stack": 0.95}, {"atom": "O153", "bonds_angstrom": {"Ga136": 1.885, "Ga148": 1.975, "Ga145": 2.085}, "bond_angles_degrees": [90.8, 92.9, 96.2], "iao_charge": -0.81, "iao_charge_in_the_clean_stack": -0.81}, {"atom": "Si185", "bonds_angstrom": {"O238": 1.617, "O267": 1.619, "O228": 1.632, "O243": 1.64}, "bond_angles_degrees": [105.6, 105.7, 110.0, 111.4, 111.8, 112.0], "iao_charge": 1.78, "iao_charge_in_the_clean_stack": 1.78}], "new_bonds_angstrom": {"Ga145–O153": 2.09, "Ga148–O153": 1.98, "Ga150–O267": 1.84, "Si185–O267": 1.62}, "broken_bonds_angstrom": {"Ga150–O153": 3.88, "O153–Si185": 3.09}, "largest_move_of_a_host_atom_angstrom": {"within 5 Å": 2.68, "beyond": 0.39}, "included_correction_for_periodic_images_eV": 0.46, "near_atoms_angstrom": {"O267": [-0.24, -0.28, 0.17], "Si185": [-1.28, 0.55, 1.08], "Ga150": [-0.81, -0.73, -1.52], "N129": [-0.47, 1.0, -2.3], "Ga136": [1.14, 1.75, -1.53], "O238": [-2.26, 1.43, 0.14], "O228": [-0.51, 1.47, 2.18], "O153": [0.14, 2.87, -0.39], "O243": [-2.25, -0.57, 1.79], "Ga142": [2.18, -1.53, -1.34], "N135": [0.44, -2.15, -2.03], "Ga145": [-1.62, 2.32, -1.36], "O154": [2.44, -1.99, 0.4], "N121": [2.59, 0.35, -1.9], "N134": [-2.62, -1.23, -2.11], "Si204": [-3.51, -1.43, 1.21], "O241": [-3.03, -2.79, 0.47], "Ga148": [0.34, 4.5, -1.47]}}, "change of HSE06's formation energy in a cell of twice the area, eV": 0.01, "higher_forms_without_the_electronic_search": {"r²SCAN": [{"eV_higher": 0.27, "net_spin_moment_mu_B": 0, "new_bonds_angstrom": {"Ga136–O228": 1.86, "Ga137–O228": 1.88, "Ga145–O153": 1.82, "Ga150–O267": 1.85, "Si185–O267": 1.63, "Si189–O238": 1.62}, "broken_bonds_angstrom": {"Ga136–O153": 3.73, "Ga145–O238": 4.13, "Ga150–O153": 3.22, "Si185–O228": 4.24, "Si189–O228": 4.19}}, {"eV_higher": 0.31, "net_spin_moment_mu_B": 0, "new_bonds_angstrom": {"Ga150–O267": 1.81, "Si185–O267": 1.63, "Si207–O243": 1.71}, "broken_bonds_angstrom": {"Ga150–O153": 3.59, "Si185–O243": 3.3}}, {"eV_higher": 1.6, "net_spin_moment_mu_B": 0, "new_bonds_angstrom": {"Ga136–O267": 1.81, "Ga142–O267": 1.92}, "broken_bonds_angstrom": {"N126–Ga142": 2.49, "Ga136–O153": 3.46, "Ga149–O152": 3.27}}]}}], "to_add_to_HSE06's_formation_energies_eV": {"with O from amorphous SiO₂ that is in equilibrium with the element Si": 4.29}, "charges_tried_and_not_held": {"HSE06": {"+2": "the charge or a change of bonds went elsewhere in the stack"}, "r²SCAN": {"+2": "a hole lay in the stack's own filled states, wholly or in part"}}, "agreement_of_the_functionals": {"formation_energies_of_one_sign": "3 of 4"}, "run_times": ["r²SCAN relaxation in our DFT code, 42 runs (266 to 267 atoms): 59 to 1,945 s each on 16 vCPUs (AMD EPYC, AMD EPYC 9755, Intel Xeon, Intel Xeon 6975P-C).", "search of the defect's forms with the learned potential PET-MAD, 2 runs (267 atoms): 568 to 859 s each on 16 vCPUs (AMD EPYC).", "r²SCAN single point with a search for lower states in our DFT code, 5 runs (266 to 267 atoms): 152 to 331 s each on 16 vCPUs (AMD EPYC, Intel Xeon).", "r²SCAN rough single points on the proposed forms in our DFT code, 8 runs (267 atoms): 123 to 213 s each on 16 vCPUs (AMD EPYC, Intel Xeon, Intel Xeon 6975P-C).", "relaxations with a learned potential, and not DFT, 7 runs (267 atoms): 8 to 17 s each on one shared H100.", "HSE06 relaxation in our DFT code (266 atoms): 371 s on 16 vCPUs (AMD EPYC).", "HSE06 single point with a search for lower states in our DFT code (266 atoms): 41 s on one H200.", "HSE06 relaxation in our DFT code, 11 runs (267 to 533 atoms): 17 to 97 s each on one H100.", "HSE06 single point with a search for lower states in our DFT code, 7 runs (267 atoms): 39 to 55 s each on one H100.", "HISS single point with a search for lower states in our DFT code, 4 runs (267 atoms): 53 to 67 s each on one H100.", "HISS single point with a search for lower states in our DFT code (266 atoms): 93 s on one H200.", "TASK single point with a search for lower states in our DFT code, 4 runs (267 atoms): 13 to 17 s each on one H100.", "TASK single point with a search for lower states in our DFT code (266 atoms): 142 s on 16 vCPUs (AMD EPYC).", "r²SCAN relaxation in our DFT code (266 atoms): 18 s on one H100.", "HSE06 relaxation in our DFT code (532 atoms): 36 s on one H200."]}